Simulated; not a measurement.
{"formula": "Sr2GdWO6", "space_group": "C2/m", "property": "effective masses", "method": {"name": "r²SCAN+U without spin–orbit coupling or phonons, as the bare bands' conductivity masses, averaged over each edge's carriers at 300 K", "program": "The DFT code and BoltzTraP2 26.3.1"}, "notes": ["A carrier's mass is the harmonic mean over directions.", "The distance to the next band is the least at one k-point, among the states within 0.1 eV of the edge.", "The masses are averaged over magnetic domains.", "Spin–orbit coupling on its heavy atoms can change the masses markedly.", "The moments are held in their order, which a real crystal may have lost at 300 K. Another order, even of nearly the same energy, can halve or double a heavy mass.", "These masses can depend strongly on the U, and with the same U two codes differed by a quarter in one of our tests. Real carriers in such a crystal may hop as small polarons, which are left out.", "The remaining notes are on the crystal's structure and ground state.", "The gap in r²SCAN+U may be too narrow, but a U on Mo or W can also open a gap in a crystal that is really a metal.", "The magnetic orders were compared without spin–orbit coupling, which is strong on W, and can change which is lowest.", "r²SCAN+U can choose the wrong magnetic order, or give one to a crystal that really has none."], "caution": "Some of these results are doubtful; see the notes after them.", "values": {"electron_mass_mₑ": 0.92, "electron_masses_by_direction_mₑ": {"at 5° from the normal to the bc plane": 0.62, "across that direction": 1.2}, "electron_density_of_states_mass_mₑ": 2.1, "effective_density_of_conduction_states_at_300_K_per_cm3": 7.6e+19, "distance_to_the_next_conduction_band_of_its_spin_eV": 0.17, "hole_mass_mₑ": 4.4, "hole_masses_by_direction_mₑ": {"at 3° from c": 3.1, "along b": 3.2, "at 3° from the normal to the bc plane": 30}, "hole_density_of_states_mass_mₑ": 7.5, "effective_density_of_valence_states_at_300_K_per_cm3": 5.2e+20, "distance_to_the_next_valence_band_of_its_spin_eV": 2.24}, "structure": {"cell": {"a": 10.021, "b": 5.911, "c": 5.926, "beta": 125.43}, "sites": [["Sr", "4i", 0.2471, 0, 0.7288], ["Gd", "2a", 0, 0, 0], ["W", "2d", 0, 0.5, 0.5], ["O", "4i", 0.275, 0, 0.1829], ["O", "8j", 0.0527, 0.2619, 0.3187]], "relaxed_in": "r²SCAN+U (U = 3 eV on W)", "starting_structure": "a calculated one from the Alexandria database"}, "ground_state": {"method": "r²SCAN+U", "program": "dft", "energy_above_hull_meV_per_atom": 32, "magnetic_order": "antiferromagnetic"}, "notes_on_the_results": {"notes": ["The magnetic cell is twice as large as the crystal's primitive cell. That folds the bands, so the next band can be the same one, brought from another wavevector.", "The remaining notes are on the crystal's structure and ground state.", "The lowest calculated mixture of competing phases rests on the fitted energy of W, with which that metal's compounds are usually off by 0.1 eV for each of its atoms, and seldom by over 0.3. Alloys and other metal-rich compounds of W are left out in r²SCAN+U, and one of them might lower the mixture."], "on_the_method": {"known_error": "We have no test on magnets or on bands as narrow as its holes', whose masses depend strongly on the functional and the U, and whose real carriers often hop as small polarons."}}, "run_times": {"this_property": ["r²SCAN+U single point with band energies, 5 runs (20 atoms, 150 k-points, spin-polarised): from 54 s (bands at 98 k-points) to 2.2 min (bands at 302 k-points) on 16 vCPUs, summing to 7.0 min.", "BoltzTraP2, band interpolation and Boltzmann transport (20 atoms, 6 bands, 622 irreducible k-points): 6 s on 4 vCPUs (AMD EPYC).", "Together these used 1.9 vCPU-hours."]}}